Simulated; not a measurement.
{"formula": "Sc2Ir6C", "space_group": "Fm-3m", "property": "Bader charges", "method": {"name": "r²SCAN, with Bader's analysis of the density", "program": "our DFT code", "known_error": "In our tests on over 100 crystals, our DFT code's and VASP's mean charges of an element differed by 0.01 e in the median, and by about 0.3 e at most, in perchlorates, where our DFT code's match a calculation with all the electrons."}, "notes": ["A Bader charge is not an oxidation state: in a salt it's usually smaller, and in an alloy it also counts how the atoms share the space.", "Our own script averages the atoms' charges, and gives any maximum of the density on a bond between two like atoms of a non-metal or metalloid to those atoms.", "Electrons between the atoms, as in an electride, count as an atom's unless the density has a maximum there.", "The values leave out spin–orbit coupling."], "values": {"mean_charges_e": {"Sc": 1.67, "Ir": -0.43, "C": -0.74}, "mean_basin_volumes_Å3": {"Sc": 9.0, "Ir": 17.1, "C": 6.5}}, "structure": {"cell": {"a": 7.982}, "sites": [["Sc", "8c", 0.25, 0.25, 0.25], ["Ir", "24e", 0.2566, 0, 0], ["C", "4a", 0, 0, 0]], "relaxed_in": "r²SCAN", "starting_structure": "a calculated one, made by putting other elements into a structure from the Materials Project or the Crystallography Open Database and relaxing it with the learned potential PET-OMat"}, "ground_state": {"method": "r²SCAN", "program": "our DFT code", "energy_above_hull_meV_per_atom": 0, "magnetic_order": "none"}, "run_times": {"this_property": ["Our DFT code, r²SCAN single point with Bader charges (9 atoms, 9×9×9 k-mesh): 17 s on 4 vCPUs (AMD EPYC)."]}}